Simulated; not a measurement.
{"formula": "LaAu4In", "space_group": "F-43m", "property": "orbital make-up of the electronic states", "method": {"name": "r²SCAN, with Löwdin's projections of the states", "program": "our DFT code", "known_error": "In our tests on 61 crystals, our DFT code and VASP agreed within 0.05 eV on a centre and 1 point on a share nine times in ten, but another choice of orbitals often changes a share by 10 to 60% of itself, and typically moves a centre by 0.1 eV, or by 0.3 for an early metal's d and 0.7 for a metal's p."}, "notes": ["Our DFT code projects the states on free atoms' orbitals, made orthogonal by Löwdin's method, and our own script averages over energy, so counts and shares are approximate.", "A shell's centre is the mean energy of the middle 80% of its filled states, over all its element's atoms, and its marks are the means around their 10% and 90% points. Its count includes its share of the bonds, so a formally empty shell has one too.", "Energies are from the Fermi level, and states are counted down to −12 eV, or −17 for La 5d, In 5s and In 5p. A shell may have gaps between its marks, so its centre is a mean and needn't be a level. Weight in a distant band can pull a mark far out, and the centre too.", "Densities of states are of both spins, and are converged to about 5%, except beside narrow peaks and in dips. Those at the Fermi level are averaged over about 0.1 eV, so beside a steep edge they take in its tail.", "The rest of the states lies in shells that aren't named, such as most elements' outer s, or in no orbital, as between the atoms. Most metals' empty p shells aren't projected on, so their neighbours' counts and shares take in part of that weight.", "The d shell of La is wide enough to take in part of the neighbours' states, so its weight in the filled states and at the Fermi level can be too high.", "The f shell of La is empty in the free atom, so its count is mixed in from other states, and its weight in the filled states and at the Fermi level depends much on the projection.", "These states are calculated without spin–orbit coupling, which would split Au 5d and In 5p."], "structure": {"cell": {"a": 7.989}, "sites": [["La", "4a", 0, 0, 0], ["Au", "16e", 0.6245, 0.6245, 0.6245], ["In", "4c", 0.25, 0.25, 0.25]], "relaxed_in": "r²SCAN", "starting_structure": "a calculated one from the Alexandria database"}, "values": {"filled_shells": {"La 5d": {"electrons_per_atom": 2.2, "centre_eV": -3.46, "lower_mark_eV": -6.8, "upper_mark_eV": -0.4}, "La 4f": {"electrons_per_atom": 0.2, "centre_eV": -2.35, "lower_mark_eV": -5.6, "upper_mark_eV": -0.3}, "Au 5d": {"electrons_per_atom": 9.7, "centre_eV": -4.78, "lower_mark_eV": -6.5, "upper_mark_eV": -3.1}, "In 5s": {"electrons_per_atom": 1.4, "centre_eV": -5.37, "lower_mark_eV": -7.6, "upper_mark_eV": -2.3}, "In 5p": {"electrons_per_atom": 2.4, "centre_eV": -2.54, "lower_mark_eV": -6.3, "upper_mark_eV": -0.3}}, "states_at_the_fermi_level_per_eV_per_atom": 0.14, "mean_states_per_eV_per_atom_in_ranges_from_the_fermi_level": {"−1.5 to 0 eV": 0.43, "−0.3 to 0 eV": 0.27, "0 to 0.3 eV": 0.089, "0 to 1.5 eV": 0.5}, "shares_at_the_fermi_level_percent": {"In 5p": 29, "La 5d": 25, "Au 5d": 14, "In 5s": 7, "La 4f": 4, "the rest": 20}, "states_at_the_fermi_level_per_eV_per_atom_of_its_element": {"La 5d": 0.22, "La 4f": 0.034, "Au 5d": 0.03, "In 5s": 0.058, "In 5p": 0.25}}, "ground_state": {"method": "r²SCAN", "program": "our DFT code", "energy_above_hull_meV_per_atom": 106, "magnetic_order": "none"}, "notes_on_the_results": {"notes": ["Within 1.5 eV of the Fermi level the density of states, per eV and atom and averaged over about 0.1 eV, is highest (0.86) at the upper end of that range. Within 1.5 eV of the Fermi level it is lowest (0.082) at +0.15 eV."]}, "run_times": {"this_property": ["Our DFT code, r²SCAN single point with density of states (6 atoms, 8×8×8 k-mesh, 14×14×14 k-mesh for the density of states): 31 s on 4 vCPUs (AMD EPYC)."]}}